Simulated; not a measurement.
{"material": "amorphous SiO₂/largely crystalline HfO₂ with an oxide layer of 50% Lu and 50% Pm", "family": "dipole layers between amorphous silica and largely crystalline hafnia", "design": {"dopant": "Lu", "codopant": "Pm", "share": 50}, "added_cations_1e14_per_cm2": {"Lu": 3.63, "Pm": 3.63}, "method": "Learned potentials made this structure. NEP89 quenched the two films, and PET-MAD relaxed them, and then, with every mass set to 25 u, melted the middle of the stack at 5000 K, held it at 3200 K for 4.5 ps, cooled it to 1400 K in 9 ps and then to 100 K, and relaxed it. r²SCAN in our DFT code at 500 eV (PAW, Γ point, dipole correction) then relaxed it for up to 12 steps, towards 0.12 eV/Å. Atoms tagged 0 stayed where the potentials put them, and those tagged 2 moved as one body. The undoped stacks' and crystalline oxides' values were calculated beforehand in our DFT code, with the same PAW files. A threshold shift is the vacuum step of a blank, which is the same stack with a layer of HfO₂, less this stack's. The learned potential is poor for open 4f shells, so it melted La in place of Pm, and only the DFT relaxation tells the two apart. There Pm is trivalent, with its 4f electrons held in the core, so their levels are left out of the gap.", "check_against_measurements": "This method missed its check: for six elements, differences between mean shifts were 0.32 V off, where 0.25 was allowed and predicting no change gives 0.44. That supports a large change's direction, and not its size. The other quantities are unchecked. No measured shift was compared for Lu. No measured shift was compared for Pm.", "limits": "There is no silicon channel, gate metal or fixed charge, and the layer was put at the interface by hand. The potentials have no explicit long-range electrostatics. PET-MAD's energies favour large dipoles more than r²SCAN's do, so it probably exaggerates differences between layers. The slab's free faces can set its gap. The melt's height is fixed by an assumed volume for each oxide, which the added thickness mostly repeats.", "note": "This is one small glass. Its step scatters from glass to glass by 0.6 to 1.2 V, depending on the layer, so only the mean of many is a prediction. A state's shares are as our DFT code divides it among the atoms, and another division would give other shares.", "caution": "Some of these results are doubtful; see the notes after them.", "zero_of_the_shifts": "The blank only adds HfO₂ to HfO₂, which should shift nothing, yet its vacuum step lies 0.26 ± 0.05 V from that of the stack with no layer, for an unknown cause. So the zero of these shifts is unsure by about that much, and those from the blank were mostly more negative than the measured ones.", "threshold_shift_of_all_cells_V": {"mean": -0.48, "standard_error": 0.073, "cells": 127, "mean_from_the_stack_with_no_layer": -0.215}, "r2SCAN": {"vacuum_step_hafnia_less_silica_eV": -1.734, "slab_gap_eV": 3.489, "highest_filled_state_shares": {"O": 0.94, "Si": 0.04, "Hf": 0.0, "Pm": 0.0, "Lu": 0.02}, "lowest_empty_state_shares": {"O": 0.53, "Si": 0.14, "Hf": 0.03, "Pm": 0.15, "Lu": 0.15}, "threshold_shift_V": 0.116, "largest_force_left_eV_per_angstrom": 0.686, "dopants": {"Lu": {"effective_coordination_number": 5.15, "oxygen_bond_angstrom": 2.195, "share_of_its_oxygens_on_Si": 0.55, "share_of_its_oxygens_on_Hf": 0.4}, "Pm": {"effective_coordination_number": 5.22, "oxygen_bond_angstrom": 2.376, "share_of_its_oxygens_on_Si": 0.68, "share_of_its_oxygens_on_Hf": 0.32}}, "Si_O_Si_bridges": 39, "oxygens_on_one_Si": 17, "O_O_bonds": 0}, "structure_from_the_learned_potentials": {"cell_angstrom": [10.5, 10.5, 29.0], "elements": "O O O O Si O Si O O O O O Si O O Si Si Si O Si Si O O O Si O Si O O Si O O O Si O O O O O Si Si O O Si O O O O O Si Si O O O O O O Si Si O Si O O O Si Si O O Si O O Si O O Hf Hf O O O O O O O O O Hf Hf O Hf O Hf Hf Hf Hf O O Hf O Hf O O O O O O O O Hf Hf O Hf Hf Hf O O O Hf O O O O O O Hf O Hf O O O O O O Hf Hf O O O Hf O O O O Hf Hf O Pm Lu O O Lu Pm O O O O O O O Pm Lu Lu O Pm O", "tags": "10110000110111101011100100001110110111110001000101110100000011100101001011211212112221121211122221221211121222221122222121121111121221211112221211111111111111111111", "positions_angstrom": [[4.545, 8.698, 9.724], [8.443, 6.073, 7.819], [0.748, 6.898, 12.548], [5.551, 9.852, 12.064], [9.724, 2.888, 8.3], [2.887, 0.908, 8.005], [4.263, 3.494, 6.973], [10.034, 6.24, 5.809], [0.963, 9.274, 9.99], [2.876, 2.403, 10.766], [4.219, 4.968, 6.306], [9.655, 6.532, 10.337], [4.249, 2.519, 9.974], [5.661, 6.083, 9.555], [5.006, 7.285, 13.453], [7.697, 0.242, 5.83], [9.542, 0.234, 15.594], [8.454, 5.959, 6.186], [8.12, 1.525, 11.96], [4.33, 6.236, 12.453], [6.136, 4.858, 10.529], [3.634, 6.554, 8.168], [2.22, 6.694, 6.003], [8.949, 2.947, 13.974], [1.938, 1.7, 6.918], [7.77, 4.581, 5.596], [6.352, 8.117, 6.09], [4.83, 7.526, 5.946], [9.402, 8.653, 12.035], [8.016, 1.678, 13.653], [7.729, 4.811, 10.176], [3.028, 2.708, 6.217], [8.911, 8.816, 8.974], [8.925, 5.519, 9.293], [8.655, 2.882, 7.113], [9.176, 1.929, 9.531], [8.612, 6.381, 12.823], [5.62, 5.274, 12.019], [6.404, 8.773, 15.14], [9.397, 1.468, 11.024], [7.491, 9.409, 8.473], [9.236, 10.458, 5.387], [0.541, 7.594, 7.904], [2.836, 7.076, 16.151], [6.641, 9.567, 5.358], [3.904, 3.24, 8.565], [10.012, 4.357, 8.935], [6.834, 9.918, 9.841], [6.643, 8.289, 7.673], [4.336, 7.055, 9.571], [9.736, 7.087, 11.877], [3.739, 8.441, 16.19], [7.672, 0.173, 7.464], [3.03, 5.519, 13.158], [0.144, 10.117, 7.671], [0.609, 8.67, 5.503], [5.844, 3.1, 6.802], [0.024, 8.908, 8.752], [0.727, 7.261, 6.304], [7.322, 1.73, 5.278], [1.557, 5.972, 13.663], [2.906, 10.174, 13.287], [3.651, 6.704, 11.009], [1.306, 0.767, 5.746], [0.179, 10.134, 6.041], [5.348, 9.95, 10.482], [0.671, 2.4, 7.719], [9.08, 1.611, 16.359], [3.73, 6.478, 6.57], [7.495, 7.1, 5.544], [4.603, 0.829, 9.996], [7.357, 3.101, 6.184], [10.241, 8.768, 20.027], [5.062, 3.664, 17.98], [7.386, 7.033, 23.294], [1.152, 3.516, 19.605], [7.756, 0.068, 18.108], [8.534, 1.783, 23.722], [7.497, 1.804, 19.937], [8.86, 3.534, 21.909], [7.518, 5.261, 19.679], [2.267, 8.717, 19.735], [3.284, 5.28, 23.719], [0.886, 3.53, 21.716], [0.847, 8.782, 23.674], [1.183, 0.051, 19.611], [8.934, 1.725, 18.482], [8.536, 8.781, 23.722], [6.376, 3.526, 19.594], [6.135, 3.535, 21.709], [3.75, 8.884, 18.36], [3.762, 1.736, 18.173], [1.006, 7.041, 19.58], [7.387, 3.533, 23.295], [3.29, 8.787, 23.718], [6.094, 8.784, 23.663], [4.726, 8.785, 22.189], [10.279, 0.07, 18.222], [9.978, 8.784, 22.2], [3.289, 1.784, 23.718], [9.495, 4.937, 16.249], [3.606, 3.533, 21.901], [7.523, 8.685, 19.702], [3.821, 5.771, 16.179], [2.556, 0.055, 17.981], [3.61, 7.034, 21.909], [7.626, 3.358, 17.879], [4.726, 1.785, 22.188], [7.389, 0.032, 23.295], [0.845, 1.785, 23.677], [9.977, 1.784, 22.201], [2.139, 3.532, 23.299], [6.394, 10.497, 19.602], [10.263, 1.798, 20.105], [8.859, 7.036, 21.904], [6.089, 5.284, 23.666], [2.139, 7.033, 23.299], [6.136, 7.032, 21.707], [0.888, 7.036, 21.715], [2.255, 5.326, 19.701], [3.609, 0.036, 21.902], [7.565, 6.949, 17.695], [4.975, 1.815, 19.911], [2.144, 0.033, 23.3], [2.466, 3.521, 17.832], [6.406, 6.998, 19.565], [10.231, 5.276, 19.984], [10.266, 3.421, 18.133], [2.278, 1.818, 19.745], [0.842, 5.288, 23.667], [4.95, 7.039, 18.126], [8.532, 5.286, 23.718], [4.723, 5.283, 22.191], [3.706, 5.214, 18.3], [6.093, 1.786, 23.662], [4.992, 8.782, 20.046], [9.305, 9.259, 16.179], [8.985, 5.313, 18.162], [10.11, 7.054, 18.12], [8.862, 0.033, 21.909], [0.888, 0.032, 21.719], [6.137, 0.032, 21.709], [9.0, 8.855, 18.209], [9.973, 5.286, 22.194], [5.598, 3.325, 10.413], [0.876, 9.687, 13.18], [2.228, 0.548, 9.921], [6.689, 5.026, 15.335], [1.789, 7.072, 14.912], [6.224, 3.073, 16.128], [0.528, 3.115, 15.864], [4.962, 5.244, 20.012], [2.298, 7.026, 17.722], [0.549, 0.611, 15.086], [4.416, 1.812, 16.209], [5.048, 10.442, 18.084], [0.645, 4.754, 14.135], [0.311, 1.01, 11.463], [7.163, 8.525, 13.097], [5.869, 6.931, 16.046], [8.612, 4.966, 14.387], [6.552, 1.796, 14.297], [4.582, 10.386, 14.701], [8.678, 0.234, 14.117]]}, "structure_after_r2SCAN": {"cell_angstrom": [10.5, 10.5, 29.0], "elements": "O O O O Si O Si O O O O O Si O O Si Si Si O Si Si O O O Si O Si O O Si O O O Si O O O O O Si Si O O Si O O O O O Si Si O O O O O O Si Si O Si O O O Si Si O O Si O O Si O O Hf Hf O O O O O O O O O Hf Hf O Hf O Hf Hf Hf Hf O O Hf O Hf O O O O O O O O Hf Hf O Hf Hf Hf O O O Hf O O O O O O Hf O Hf O O O O O O Hf Hf O O O Hf O O O O Hf Hf O Pm Lu O O Lu Pm O O O O O O O Pm Lu Lu O Pm O", "tags": "10110000110111101011100100001110110111110001000101110100000011100101001011211212112221121211122221221211121222221122222121121111121221211112221211111111111111111111", "positions_angstrom": [[4.581, 8.654, 9.733], [8.443, 6.073, 7.819], [0.521, 6.672, 12.132], [5.586, 9.796, 12.07], [9.724, 2.888, 8.3], [2.887, 0.908, 8.005], [4.263, 3.494, 6.973], [10.034, 6.24, 5.809], [0.892, 9.234, 10.053], [2.903, 2.396, 10.779], [4.219, 4.968, 6.306], [9.392, 6.596, 10.196], [4.241, 2.461, 9.931], [5.688, 6.048, 9.538], [4.805, 7.189, 13.319], [7.697, 0.242, 5.83], [9.177, -0.016, 15.07], [8.454, 5.959, 6.186], [7.75, 1.439, 11.6], [4.202, 6.096, 12.321], [6.107, 4.774, 10.466], [3.634, 6.554, 8.168], [2.22, 6.694, 6.003], [8.459, 2.862, 13.585], [1.938, 1.7, 6.918], [7.77, 4.581, 5.596], [6.352, 8.117, 6.09], [4.83, 7.526, 5.946], [9.24, 8.615, 11.975], [7.536, 1.583, 13.253], [7.698, 4.669, 10.13], [3.028, 2.708, 6.217], [8.914, 8.847, 8.97], [8.848, 5.443, 9.242], [8.655, 2.882, 7.113], [9.15, 1.897, 9.453], [8.289, 6.422, 12.652], [5.557, 5.165, 11.97], [5.866, 8.906, 14.928], [9.176, 1.348, 10.916], [7.491, 9.409, 8.473], [9.236, 10.458, 5.387], [0.541, 7.594, 7.904], [2.274, 6.982, 15.67], [6.641, 9.567, 5.358], [3.904, 3.24, 8.565], [10.012, 4.357, 8.935], [6.838, 9.889, 9.848], [6.643, 8.289, 7.673], [4.367, 7.032, 9.529], [9.476, 7.046, 11.727], [3.186, 8.335, 15.64], [7.672, 0.173, 7.464], [2.842, 5.405, 12.913], [0.144, 10.117, 7.671], [0.609, 8.67, 5.503], [5.844, 3.1, 6.802], [0.024, 8.908, 8.752], [0.727, 7.261, 6.304], [7.322, 1.73, 5.278], [1.288, 5.748, 13.258], [2.744, 10.263, 12.18], [3.608, 6.621, 10.894], [1.306, 0.767, 5.746], [0.179, 10.134, 6.041], [5.356, 9.913, 10.48], [0.671, 2.4, 7.719], [8.765, 1.383, 15.816], [3.73, 6.478, 6.57], [7.495, 7.1, 5.544], [4.635, 0.793, 9.996], [7.357, 3.101, 6.184], [9.582, 8.57, 19.434], [4.348, 3.459, 17.429], [6.738, 6.851, 22.691], [0.49, 3.352, 18.997], [7.131, -0.122, 17.493], [7.886, 1.601, 23.119], [6.872, 1.619, 19.349], [8.212, 3.352, 21.306], [6.866, 5.05, 18.995], [1.63, 8.563, 19.212], [2.636, 5.097, 23.116], [0.238, 3.348, 21.113], [0.199, 8.6, 23.071], [0.536, -0.128, 19.018], [8.306, 1.526, 17.859], [7.888, 8.599, 23.119], [5.729, 3.31, 18.991], [5.487, 3.353, 21.106], [3.115, 8.737, 17.824], [3.107, 1.538, 17.571], [0.378, 6.892, 19.002], [6.739, 3.351, 22.692], [2.642, 8.604, 23.115], [5.446, 8.602, 23.06], [4.078, 8.603, 21.586], [9.652, -0.172, 17.621], [9.33, 8.601, 21.597], [2.641, 1.601, 23.115], [8.878, 4.828, 15.643], [2.958, 3.351, 21.298], [6.888, 8.525, 19.14], [3.21, 5.647, 15.69], [1.901, -0.134, 17.418], [2.962, 6.852, 21.306], [6.911, 3.044, 17.21], [4.077, 1.603, 21.585], [6.741, -0.15, 22.692], [0.197, 1.602, 23.074], [9.329, 1.602, 21.598], [1.491, 3.35, 22.696], [5.772, 10.33, 19.01], [9.621, 1.607, 19.483], [8.211, 6.854, 21.301], [5.441, 5.102, 23.063], [1.491, 6.851, 22.696], [5.488, 6.85, 21.104], [0.24, 6.854, 21.112], [1.598, 5.152, 19.11], [2.961, -0.146, 21.299], [6.978, 6.866, 17.134], [4.328, 1.645, 19.331], [1.496, -0.149, 22.697], [1.758, 3.368, 17.194], [5.782, 6.826, 18.992], [9.576, 5.124, 19.393], [9.561, 3.301, 17.561], [1.627, 1.666, 19.124], [0.194, 5.105, 23.064], [4.319, 6.883, 17.606], [7.884, 5.104, 23.115], [4.075, 5.101, 21.588], [3.064, 5.043, 17.743], [5.445, 1.604, 23.059], [4.367, 8.619, 19.473], [8.753, 9.002, 15.542], [8.387, 5.179, 17.558], [9.52, 6.872, 17.511], [8.214, -0.149, 21.306], [0.24, -0.15, 21.116], [5.489, -0.15, 21.106], [8.34, 8.642, 17.618], [9.325, 5.104, 21.591], [5.599, 3.244, 10.37], [0.781, 9.443, 12.694], [2.28, 0.469, 10.103], [6.001, 4.956, 14.944], [1.27, 6.968, 14.418], [5.448, 3.002, 15.57], [-0.106, 3.055, 15.339], [4.328, 5.06, 19.429], [1.694, 6.952, 17.205], [0.175, 0.203, 14.513], [3.764, 1.586, 15.596], [4.399, 10.304, 17.539], [0.474, 4.475, 13.709], [0.034, 0.895, 11.502], [7.134, 8.536, 13.18], [5.234, 6.944, 15.554], [7.808, 4.823, 13.905], [6.036, 1.735, 13.824], [4.257, 10.344, 14.03], [8.157, 0.14, 13.71]]}, "notes_on_the_results": {"known_limit": "Where our DFT code holds a lanthanide's 4f shell in the core, it uses pslibrary's PAW files with an added f projector. That projector was set by agreement with VASP, so a repeat in VASP isn't wholly independent. "}, "run_times": ["melt and quench of 2 cells with the learned potential PET-MAD, 64 runs (164 atoms): 2,799 to 5,466 s each on 4 vCPUs (AMD EPYC, Intel Xeon).", "r²SCAN relaxation in our DFT code, 128 runs (164 atoms): 192 to 1,588 s each on 16 vCPUs (AMD EPYC, Intel Xeon).", "HSE06 single point in our DFT code, 4 runs (164 atoms): 889 to 1,066 s each on 16 vCPUs (Intel Xeon)."]}